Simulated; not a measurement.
{"formula": "BiPO4", "space_group": "P2_1/c", "property": "point defect", "of": {"defect": "Pb on Bi's site"}, "method": {"name": "r²SCAN supercell at one k-point, searched from several starting structures in PBEsol, corrected for its size, and set against HSE06's band edges", "program": "VASP 6.6.1, with our DFT code for the band edges and the permittivity, and pydefect 0.10.1 for the correction", "known_error": "Twenty-four acceptors' levels were 0.26 eV from measured ones on average, and mostly too deep; formation energies were 0.5 eV off for Schottky and Frenkel pairs, nearly all in halides, and a like calculation of neutral oxygen vacancies was 0.8 eV off."}, "notes": ["Charges from +1 to −1 were calculated, in a supercell of 72 atoms whose images lie 9.5 Å apart. There, at one mean-value k-point, away from Γ, VASP relaxed nine defect structures with PBEsol, and then, with r²SCAN, the best at each charge that the defect held. A relaxation stops, often at its first step in the second functional, once it is predicted to gain under 4 meV more in the first or 8 meV in the second, and that gain is counted. One that runs out of steps may have up to 50 meV left. The size correction (after Kumagai and Oba) uses a static permittivity of 21 to 72 by axis.", "Spin–orbit coupling is left out, and could move a level in the 6p shell of Pb by half an eV or more, though hardly one in its 6s shell.", "Only the nearest neighbours are listed, so longer bonds may be left out. In such a compound of Bi, HSE06's gap may be too wide as well as too narrow, and the levels' depths err with it. The edges' error also passes into the formation energies of charged states, and of those with a shallow or localised carrier.", "The remaining notes are on the crystal's structure and ground state.", "With spin–orbit coupling a gap in r²SCAN is usually too narrow, so it needn't be nearer the real one than the gap without."], "caution": "Some of these results are doubtful; see the notes after them.", "structure": {"cell": {"a": 6.486, "b": 6.966, "c": 8.172, "beta": 126.43}, "sites": [["Bi", "4e", 0.1979, 0.1429, 0.2858], ["P", "4e", 0.315, 0.6623, 0.2018], ["O", "4e", 0.1418, 0.6577, 0.6233], ["O", "4e", 0.1814, 0.5067, 0.2393], ["O", "4e", 0.3542, 0.6014, 0.0376], ["O", "4e", 0.4072, 0.2042, 0.1155]], "relaxed_in": "r²SCAN", "starting_structure": "a calculated one from the Materials Project"}, "values": {"host_band_gap_eV": 5.33, "stable_charges": [-1], "further_charges_may_be_stable": true, "transition_levels": [], "formation_energy_with_fermi_level_at_valence_band_top_eV": {"-1": 2.5}, "formation_energy_with_fermi_level_in_mid_gap_eV": -0.16, "growth_for_these_energies": {"favours_the_defect": "most", "chemical_potentials_from_elements_at_0_K_eV": {"Pb": -2.75, "Bi": -2.95}, "in_equilibrium_with": ["O₂ gas at 1000 K and 1 bar", "solid Pb₂P₂O₇ from the Materials Project"]}}, "ground_state": {"method": "r²SCAN", "program": "our DFT code", "energy_above_hull_meV_per_atom": 0, "magnetic_order": "none"}, "notes_on_the_results": {"notes": ["Aligned by the mean electrostatic potential, HSE06's valence-band top lies 0.70 eV below r²SCAN's, and its conduction-band bottom 0.23 eV above r²SCAN's, whose gap is 4.40 eV with the supercell's settings. These values leave out spin–orbit coupling, which narrows the ground state's gap by 0.70 eV. Unless it is said below, a deep level stays put while those edges move, so its depth changes by that edge's shift.", "At a charge of −1, it has 9 O at 2.54 to 2.98 Å, where Bi had 9 O at 2.37 to 3.05 Å. At a charge of +1, it has 8 O at 2.27 to 2.51 Å, where Bi had 8 O at 2.37 to 2.70 Å.", "The following capture's numbers are only for information, and aren't settled, since the energy of one of its two charges isn't. At a charge of 0 the defect can capture an electron from the conduction-band bottom, which frees 4.30 eV. The atoms then move, by 3.5 amu^½ Å in mass-weighted distance, and give 1.08 eV to phonons, so the emission peaks at 3.22 eV. Of that relaxation, 0.44 eV is the correction for the cell's size, mostly for the ions' polarisation beyond it. The motion and its forces are only those within the cell. By the forces that set off that motion, the phonons' mean energy is 66 meV, and so the Huang–Rhys factor is 16. That makes the band 0.63 eV wide at half its height in the cold, and 0.68 eV at 300 K. The two states' parabolas cross 2.4 eV up, which is the classical barrier to capture without light. Any error in HSE06's gap passes into these energies. This capture is at the level (0/−1), 1.03 eV above the valence-band top and 4.30 eV below the conduction-band bottom. That isn't among the levels above, since the state at a charge of 0 misses being stable by 0.09 eV where it comes nearest. In that state the hole traps itself. 40% of its orbital is on one Pb, with 25% in all on three O nearby. The Pb's 8 bonds to O, of 2.54 to 2.72 Å, shorten by between 0.07 and 0.19 Å.", "At a charge of +1, but for the move of the valence-band top to HSE06's, holes are bound hardly more deeply than in the perfect crystal, if at all, and may lie on the host. So that charge isn't counted. Whether a charge more positive than −1 is stable isn't known, since that turns on an energy that this method can't give.", "These numbers aren't settled, and are only for information. With the Fermi level at the valence-band top, the formation energy came out at 0.25 eV at a charge of +1 and 1.47 eV at 0. Counted from the valence-band top, the runs put the level (+1/−1) at 1.13 eV.", "O₂ is taken as no richer than at 1000 K and 1 bar, and all else is at 0 K. With the Fermi level less than 2.83 eV below the conduction-band bottom its energy is below zero, so it would form until it had pushed the Fermi level back.", "The remaining notes are on the crystal's structure and ground state.", "Without spin–orbit coupling, a wide gap in r²SCAN of an oxide of Bi is typically within about 10% of the measured edge of absorption."]}, "run_times": {"this_property": ["Our DFT code, r²SCAN single point (24 atoms, 36 k-points): 11 s on 4 vCPUs (AMD EPYC).", "Our DFT code, HSE06 single point with band energies (24 atoms, 3×3×3 k-mesh, bands at 4 k-points): 81 s on 16 vCPUs (Intel Xeon).", "Our DFT code, r²SCAN single point with band energies (24 atoms, 72 k-points, bands at 4 k-points): 9 s on 16 vCPUs (Intel Xeon).", "Our DFT code, r²SCAN DFPT Γ-point phonons, permittivity and Born charges with their ground state (24 atoms, 36 k-points, further k-points of its own for the field's response): 58 s on 16 vCPUs (AMD EPYC).", "pydefect, finite-size charge corrections, 17 runs: 2 to 10 s each on 4 vCPUs, summing to 60 s.", "Its runs, timed or not, include those on the perfect crystal, and any on an element, but not those behind its hull of competing phases."]}}